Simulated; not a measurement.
{"formula": "Cs2Ca2BiSb", "space_group": "P4mm", "property": "relaxed structure and formation energy", "method": {"name": "r²SCAN+rVV10", "program": "dft"}, "notes": ["A learned potential took the relaxation's first steps, and DFT finished it. No distortion of lower symmetry was looked for, except any that an order of spins or orbitals brings, so the crystal may be unstable against one.", "The values with spin–orbit coupling rest on a further run, with no atom moved. All the others leave it out.", "The hull is built from a list of measured and predicted phases of these elements, in the same method. Most of those were relaxed by a learned potential and then loosely by DFT, which in a few left the potential's cell as it was.", "Without spin–orbit coupling, which lowers free atoms of Tl, Pb, Bi and Po, the cohesive energy is too high.", "A label such as Cs1 counts that element's sites, in the structure's order.", "The formation energy is relative to bcc Cs, fcc Ca, rhombohedral Bi and rhombohedral Sb.", "Our list of phases has no other structure of this formula, so none was compared.", "Without spin–orbit coupling, the gap in r²SCAN+rVV10 of a compound of Pb, Bi or Po can be far wider than the real one, as it is in PbTe and Bi₂Te₃.", "With spin–orbit coupling a gap in r²SCAN+rVV10 is usually too narrow, so it needn't be nearer the real one than the gap without."], "structure": {"cell": {"a": 5.442, "c": 8.81}, "sites": [["Cs", "1a", 0, 0, 0], ["Cs", "1b", 0.5, 0.5, 0.2681], ["Ca", "2c", 0.5, 0, 0.6385], ["Bi", "1a", 0, 0, 0.4442], ["Sb", "1b", 0.5, 0.5, 0.8224]], "relaxed_in": "r²SCAN+rVV10", "before_relaxation": {"source": "a calculated one from the Open Quantum Materials Database", "space_group": "P4mm", "cell": {"a": 5.49, "c": 8.906}, "sites": [["Cs", "1a", 0, 0, 0], ["Cs", "1b", 0.5, 0.5, 0.2736], ["Ca", "2c", 0.5, 0, 0.6409], ["Bi", "1a", 0, 0, 0.4477], ["Sb", "1b", 0.5, 0.5, 0.8229]]}}, "values": {"formation_energy_eV_per_atom": -0.977, "energy_above_hull_meV_per_atom": 1, "cohesive_energy_eV_per_atom": 2.87, "band_gap_eV": 1.85, "gap_is_direct": false, "least_direct_gap_eV": 1.94, "density_g_per_cm3": 4.31, "volume_Å3_per_atom": 43.49, "magnetic_order": "none", "formation_energy_with_spin_orbit_eV_per_atom": -0.968, "band_gap_with_spin_orbit_eV": 1.49, "least_direct_gap_with_spin_orbit_eV": 1.53, "dimensions_of_bonding": 3, "is_polar": true, "nearest_neighbours_Å": {"Ca–Sb": 3.17, "Ca–Bi": 3.21, "Cs–Bi": 3.91, "Cs–Sb": 3.93}, "neighbours": {"Cs1": "1 Bi at 3.91 Å, 4 Sb at 4.15 Å, 4 Ca at 4.19 Å and 4 Cs at 4.52 Å", "Cs2": "1 Sb at 3.93 Å, 4 Bi at 4.15 Å, 4 Ca at 4.25 Å and 4 Cs at 4.52 Å", "Ca": "2 Sb at 3.17 Å, 2 Bi at 3.21 Å, 4 Ca at 3.85 Å and 4 Cs (2 at 4.19 and 2 at 4.25 Å)", "Bi": "4 Ca at 3.21 Å and 5 Cs (1 at 3.91 and 4 at 4.15 Å) [1 more Cs at 4.90 Å]", "Sb": "4 Ca at 3.17 Å and 5 Cs (1 at 3.93 and 4 at 4.15 Å) [1 more Cs at 4.88 Å]"}, "lowest_mixture_of_other_formulas": [{"formula": "CsCaBi", "space_group": "P4/nmm", "share_of_atoms": 0.5, "formation_energy_eV_per_atom": -0.924, "structure_is_by_analogy": true}, {"formula": "CsCaSb", "space_group": "P4/nmm", "share_of_atoms": 0.5, "formation_energy_eV_per_atom": -1.031, "structure_is_by_analogy": true}], "energy_above_that_mixture_meV_per_atom": 1}, "notes_on_the_results": {"notes": ["The relaxed crystal is itself among the listed phases, one from OQMD.", "No moments survive from a start with parallel spins.", "The band gap is indirect, from a point near k = (0.21, 0.21, 0) to Γ. The least direct gap lies at Γ. Here k is in the reciprocal axes of the conventional cell."], "on_the_method": {"known_error": "On compounds with a large volume per atom in our tests, it missed measured formation enthalpies by 0.06 eV per atom and volumes by 1.7% on average. Its competing phases and elements may have used any of our builds. Put on one zero, their energies agreed within 0.13 meV per atom in nine of ten, but about one magnetic run in fifty ended in another state."}}, "run_times": {"relaxation_and_ground_state": ["The learned potential PET-MAD, first guess at the structure, which DFT may not use (6 atoms): 13 s on 4 vCPUs (Intel Xeon).", "r²SCAN+rVV10 single point, 2 runs (6 atoms, 36 k-points): 9 s and 10 s (spin-polarised) on 4 vCPUs.", "r²SCAN+rVV10 relaxation, 2 runs (6 atoms): 15 s (150 k-points, 2 steps) and 20 s (36 k-points, 5 steps) on 4 vCPUs (Intel Xeon).", "r²SCAN+rVV10 single point with band energies, 2 runs (6 atoms, 36 k-points): 14 s (bands at 16 k-points) and 17 s (bands at 44 k-points) on 4 vCPUs (Intel Xeon).", "r²SCAN+rVV10+SOC single point with band energies, 2 runs (6 atoms, 36 k-points): 11 s (bands at 11 k-points) and 12 s (with a search for the band edges over many further k-points) on 16 vCPUs.", "Together these used 13 vCPU-minutes."]}}